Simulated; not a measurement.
{"formula": "CuFeCr2O7", "space_group": "P1", "property": "effective masses", "method": {"name": "r²SCAN+U without spin–orbit coupling or phonons, as the bare bands' conductivity masses, averaged over each edge's carriers at 300 K", "program": "The DFT code and BoltzTraP2 26.3.1"}, "notes": ["A carrier's mass is the harmonic mean over directions.", "The distance to the next band is the least at one k-point, among the states within 0.1 eV of the edge.", "A density-of-states mass is that of one band with both spins which would hold as many carriers.", "The moments are held in their order, which a real crystal may have lost at 300 K. Another order, even of nearly the same energy, can halve or double a heavy mass.", "These masses can depend strongly on the U, and with the same U two codes differed by a quarter in one of our tests. Real carriers in such a crystal may hop as small polarons, which are left out.", "Coordinates of k are in the reciprocal axes of the conventional cell.", "The remaining notes are on the crystal's structure and ground state.", "r²SCAN binds monovalent Cu in oxides too weakly against divalent Cu and the metal, by about 0.1 eV for each Cu atom in our test against measurement. So it makes Cu₂O unstable against CuO and Cu, though the real one is stable.", "r²SCAN+U can choose the wrong magnetic order, or give one to a crystal that really has none."], "caution": "Some of these results are doubtful; see the notes after them.", "structure": {"cell": {"a": 4.993, "b": 5.234, "c": 5.271, "alpha": 104.91, "beta": 98.45, "gamma": 99.49}, "sites": [["Cu", "1a", 0, 0, 0], ["Fe", "1a", 0.1008, 0.5935, 0.3609], ["Cr", "1a", 0.4999, 0.4486, 0.8901], ["Cr", "1a", 0.7007, -0.0187, 0.4343], ["O", "1a", 0.2481, 0.3395, 0.0473], ["O", "1a", 0.3629, 0.58, 0.6627], ["O", "1a", 0.35, 0.8715, 0.2829], ["O", "1a", 0.6377, 0.186, 0.7621], ["O", "1a", 0.7875, 0.6945, 0.107], ["O", "1a", 0.8808, 0.2235, 0.3152], ["O", "1a", 0.9219, 0.8282, 0.6168]], "relaxed_in": "r²SCAN+U (U = 2.5 eV on Fe and 1 eV on Cr)", "starting_structure": "a calculated one from the Open Quantum Materials Database"}, "values": {"electron_mass_mₑ": 3.1, "electron_masses_by_direction_mₑ": {"at 15° from [1−11]": 2.0, "at 18° from [10−1]": 3.7, "at 20° from the normal to the ac plane": 5.5}, "electron_density_of_states_mass_mₑ": 2.0, "effective_density_of_conduction_states_at_300_K_per_cm3": 7.2e+19, "conduction_bottom_at": "Γ", "distance_to_the_next_conduction_band_of_its_spin_eV": 0.38, "distance_to_the_conduction_bottom_of_the_other_spin_eV": 1.26, "hole_mass_mₑ": 2.4, "hole_masses_by_direction_mₑ": {"at 17° from [10−1]": 1.2, "at 11° from [101]": 3.7, "at 19° from the normal to the ac plane": 7.1}, "hole_density_of_states_mass_mₑ": 1.7, "effective_density_of_valence_states_at_300_K_per_cm3": 5.7e+19, "valence_top_at": "zone-boundary point k = (0.5, 0, −0.5)", "distance_to_the_next_valence_band_of_its_spin_eV": 0.35, "distance_to_the_valence_top_of_the_other_spin_eV": 0.85}, "ground_state": {"method": "r²SCAN+U", "program": "dft", "energy_above_hull_meV_per_atom": 90, "magnetic_order": "ferrimagnetic"}, "notes_on_the_results": {"notes": ["The gap of these bands, 0.33 eV, is well under HSE06's, 1.78, but HSE06 can overstate the gaps of such compounds, so either may be the nearer.", "The real crystal may be a metal, without these band edges.", "The remaining notes are on the crystal's structure and ground state.", "The crystal's relaxation moved far from the starting structure.", "The crystal has moments on Cu, which has no U, and in our tests on such compounds the gap in r²SCAN+U was typically a third of HSE06's."], "on_the_method": {"known_error": "We have no test on magnets or on bands as narrow as its electrons', whose masses depend strongly on the functional and the U, and whose real carriers often hop as small polarons."}}, "run_times": {"this_property": ["r²SCAN+U single point with band energies, 5 runs (11 atoms, 336 k-points, spin-polarised): from 39 s (bands at 242 k-points) to 59 s (bands at 320 k-points) on 16 vCPUs (AMD EPYC), summing to 3.9 min.", "BoltzTraP2, band interpolation and Boltzmann transport (11 atoms, 4 bands, 681 irreducible k-points): 31 s on 4 vCPUs (AMD EPYC).", "Together these used 64 vCPU-minutes."]}}